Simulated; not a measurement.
{"formula": "CsRb2HTe", "space_group": "P4/mmm", "property": "band gap", "method": {"name": "HSE06, without phonons or spin–orbit coupling, but for the values that name the coupling", "program": "dft", "known_error": "In our tests on 150 semiconductors to which it gave 1 to 4 eV, HSE06 missed the measured gap by 0.3 eV on average, and was up to about 1 eV too narrow in ionic ones."}, "notes": ["The change that spin–orbit coupling makes to the gap is from HSE06 made self-consistent with it.", "In our tests on 16 gaps under 4 eV, HSE06 with the coupling was 0.2 eV narrower than measured on average, and it can be 1 eV narrower in an ionic crystal."], "values": {"band_gap_eV": 3.1, "gap_type": "indirect", "valence_top_at": "Γ", "conduction_bottom_at": "A", "least_direct_gap_eV": 3.27, "least_direct_gap_at": "Γ", "band_gap_with_spin_orbit_eV": 2.84, "least_direct_gap_with_spin_orbit_eV": 3.01}, "structure": {"cell": {"a": 5.614, "c": 5.734}, "sites": [["Cs", "1a", 0, 0, 0], ["Rb", "2e", 0, 0.5, 0.5], ["H", "1b", 0, 0, 0.5], ["Te", "1c", 0.5, 0.5, 0]], "relaxed_in": "r²SCAN+rVV10", "starting_structure": "a calculated one from the Alexandria database"}, "ground_state": {"method": "r²SCAN+rVV10", "program": "dft", "energy_above_hull_meV_per_atom": 17, "band_gap_eV": 2.7, "band_gap_with_spin_orbit_eV": 2.47, "magnetic_order": "none"}, "run_times": {"this_property": ["HSE06 single point with band energies, 2 runs (5 atoms): 8 s (3×3×3 k-mesh, bands at 1 k-point) and 10 s (54 k-points, bands at 4 k-points) on 16 vCPUs (Intel Xeon).", "HSE06+SOC single point with band energies (5 atoms, 3×3×3 k-mesh, bands at 1 k-point): 32 s on 16 vCPUs (Intel Xeon).", "Together these used 13 vCPU-minutes."]}}